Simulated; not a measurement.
{"series": "Ru(C2H5)Cp(CO)2* → RuCp(CO)2* + C2H5* (Cp is cyclopentadienyl, C5H5) on Ru(10-15)", "what_changes": "the layer that covers the face", "about": "These values are gathered from the members' own records, and the series may have further members that aren't given here. A pair of members is compared in the methods that have both. The methods disagree on it if two put it in opposite orders, each by more than any stated margin, and it's otherwise too close to tell if one is within that margin. Signs are counted likewise. A percentage is null where the mean size is within the margin. Agreement between methods doesn't show that they're right.", "quantities": [{"quantity": "the top above the free molecule, in eV", "methods_and_checks": ["Plane-wave PAW DFT. rev-vdW-DF2 made the structures and vibrations, from starts that learned potentials proposed, and r²SCAN+rVV10, optB88-vdW and RPBE are single points on those structures. optB88-vdW is close kin to rev-vdW-DF2, so their agreement shows little. RPBE has no dispersion, so it binds large fragments too weakly, to the slab and to each other. A star marks what is adsorbed. Energies are electronic, with no zero-point energy unless they say so. PET-MAD ran with D3 dispersion. A covered cell keeps its whole layer, and no barrier to getting through that is counted. Against 15 barriers of small molecules on Ru, Rh, Ir and NiAl, derived from measurements (three are those of functionals that match molecular beams, one of them RPBE), the mean absolute error was 0.41 eV (46% of the mean size) in rev-vdW-DF2, 0.50 (55%) in r²SCAN+rVV10, 0.35 (39%) in optB88-vdW and 0.16 (18%) in RPBE. On average rev-vdW-DF2 put the 7 from the gas 0.56 eV (77%) too low, the 5 splittings on the surface 0.29 eV (31%) too low and the 3 recombinations 0.28 eV (22%) too high. In rev-vdW-DF2, 29 differences between them of over 0.2 eV (0.87 on average) were 58% off, and 86% had the right sign. So rev-vdW-DF2 missed our pass mark (0.2 eV and 25%, with differences under 50% off and 85% right in sign). RPBE met it. Trends between faces are barely tested. No measured case had a halogen, a precursor or a large ligand, or was on Mo or a silicide. That check is of clean faces. Among spectators only two values were checked, water's binding among O on Ru and CO's barrier to burning among O on Rh (with 0.44 of a layer, against the measured 0.5), and the mean absolute error was 0.18 eV (20% of the mean size) in rev-vdW-DF2, 0.33 (37%) in r²SCAN+rVV10, 0.18 (21%) in optB88-vdW and 0.27 (30%) in RPBE. These are too few for a pass."], "members": [{"member": "none", "rev-vdW-DF2": -2.42, "r²SCAN+rVV10": -2.91, "optB88-vdW": -2.31, "RPBE": 0.18}, {"member": "(Cp)*, 3 in the cell, or 1.8 a nm² (Cp is cyclopentadienyl, C5H5)", "note": "Its own record lists doubts.", "rev-vdW-DF2": -2.09, "r²SCAN+rVV10": -2.5, "optB88-vdW": -2.09, "RPBE": 0.66}, {"member": "C2H5*, 7 in the cell, or 4.1 a nm²", "note": "Its own record lists doubts.", "rev-vdW-DF2": -1.34, "r²SCAN+rVV10": -1.79, "optB88-vdW": -1.3, "RPBE": 1.8}, {"member": "CO*, 15 in the cell, or 8.9 a nm²", "note": "Its own record lists doubts.", "r²SCAN+rVV10": -2.84, "optB88-vdW": -1.86, "RPBE": 2.19}, {"member": "NH*, 15 in the cell, or 8.9 a nm²", "rev-vdW-DF2": 0.01, "r²SCAN+rVV10": -0.38, "optB88-vdW": 0.11, "RPBE": 3.12}, {"member": "O*, 15 in the cell, or 8.9 a nm²", "note": "Its own record lists doubts. ", "rev-vdW-DF2": -0.8, "r²SCAN+rVV10": -1.19, "optB88-vdW": -0.92, "RPBE": 1.15}, {"member": "H*, 20 in the cell, or 11.8 a nm²", "rev-vdW-DF2": -1.59, "r²SCAN+rVV10": -2.1, "optB88-vdW": -1.39, "RPBE": 1.17}]}]}